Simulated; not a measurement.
{"formula": "KBaRhO3", "space_group": "C2/m", "property": "effective masses", "method": {"name": "r²SCAN without spin–orbit coupling or phonons, as the bare bands' conductivity masses, averaged over each edge's carriers at 300 K", "program": "The DFT code and BoltzTraP2 26.3.1"}, "notes": ["A carrier's mass is the harmonic mean over directions.", "The distance to the next band is the least at one k-point, among the states within 0.1 eV of the edge.", "The masses are averaged over magnetic domains.", "The moments are held in their order, which a real crystal may have lost at 300 K. Another order, even of nearly the same energy, can halve or double a heavy mass.", "Values are capped at 50 mₑ. A heavier mass is only rough, and the interpolation's noise can make it far too light.", "The remaining notes are on the crystal's structure and ground state.", "r²SCAN can choose the wrong magnetic order, or give one to a crystal that really has none."], "caution": "Some of these results are doubtful; see the notes after them.", "values": {"electron_mass_mₑ": 15, "electron_masses_by_direction_mₑ": {"along b": 6.9, "at 7° from the normal to the ab plane": 21, "at 7° from a": "over 50"}, "electron_density_of_states_mass_mₑ": 14, "effective_density_of_conduction_states_at_300_K_per_cm3": 1.3e+21, "distance_to_the_next_conduction_band_of_its_spin_eV": 0.0, "hole_mass_mₑ": 1.9, "hole_masses_by_direction_mₑ": {"along b": 0.65, "along c": 30, "normal to the bc plane": "over 50"}, "hole_density_of_states_mass_mₑ": 7.5, "effective_density_of_valence_states_at_300_K_per_cm3": 5.1e+20, "distance_to_the_next_valence_band_of_its_spin_eV": 0.01}, "structure": {"cell": {"a": 13.8, "b": 4.073, "c": 7.832, "beta": 107.51}, "sites": [["K", "4i", 0.1413, 0, 0.0684], ["Ba", "4i", 0.1477, 0, 0.584], ["Rh", "4i", 0.4971, 0, 0.7485], ["O", "4i", 0.0036, 0, 0.2773], ["O", "4i", 0.3527, 0, 0.6631], ["O", "4i", 0.3599, 0, 0.1845]], "relaxed_in": "r²SCAN", "starting_structure": "a calculated one from the Alexandria database"}, "ground_state": {"method": "r²SCAN", "program": "dft", "energy_above_hull_meV_per_atom": 27, "magnetic_order": "antiferromagnetic"}, "notes_on_the_results": {"notes": ["Electrons: 6.92 mₑ along b, 21.0 at 7° from the normal to the ab plane and 74 at 7° from a, with a harmonic mean of 14.6. Their density-of-states mass, with all bands and valleys, is 13.7 mₑ. At the edge's own wavevector, the next band of its spin lies 0.15 eV higher. Among the states within 0.1 eV of the edge, that vertical distance falls to zero.", "Holes: 0.65 mₑ along b, 30.0 along c and 3100 normal to the bc plane, with a harmonic mean of 1.91. Their density-of-states mass, with all bands and valleys, is 7.48 mₑ. At the edge's own wavevector, the next band of its spin lies 0.08 eV lower. Among the states within 0.1 eV of the edge, that vertical distance falls to about 0.01 eV.", "The gap of these bands, 0.48 eV, is well under HSE06's, 1.97, but HSE06 can overstate the gaps of such compounds, so either may be the nearer.", "The real crystal may be a metal, without these band edges.", "The magnetic cell is twice as large as the crystal's primitive cell. That folds the bands, so the next band can be the same one, brought from another wavevector.", "The interpolation failed our checks on a uniform k-mesh of 144 points, so these masses are from one of 1,053, with any finer points near the band edges.", "The remaining notes are on the crystal's structure and ground state.", "Against the structure on which the magnetic orders were first compared, the lowest one's relaxation strains the crystal by up to 1.8% and shifts atoms by up to 0.11 Å.", "Without a U, the gap in r²SCAN of a compound with moments on an open d shell can be several times too narrow.", "The ground state leaves out spin–orbit coupling, which is strong on Rh, and can change or remove the moments, and with them the order and any gap."], "on_the_method": {"known_error": "We have no test on magnets or on bands as narrow as its electrons', whose masses depend strongly on the functional, and whose real carriers often hop as small polarons."}}, "run_times": {"this_property": ["r²SCAN single point with band energies, 29 runs (24 atoms, 112 k-points, spin-polarised): from 28 s (bands at 2 k-points) to 4.5 min (bands at 440 k-points) on 16 vCPUs, summing to 59 min.", "BoltzTraP2, band interpolation and Boltzmann transport (24 atoms, 12 bands, 608 irreducible k-points): 9 s on 4 vCPUs (AMD EPYC).", "BoltzTraP2, band interpolation and Boltzmann transport, 2 runs (24 atoms, 12 bands): 26 s (1,720 irreducible k-points) and 2.4 min (4,873 irreducible k-points) on 32 vCPUs.", "Together these used 17 vCPU-hours."]}}